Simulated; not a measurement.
{"formula": "CdFeCl4", "space_group": "I-4", "property": "relaxed structure and formation energy", "method": {"name": "r²SCAN+U+rVV10 (U = 2.5 eV on Fe)", "program": "dft", "known_error": "On oxides and halides with a U in our tests, it missed measured formation enthalpies by 0.03 eV per atom and volumes by 2% on average. Its competing phases and elements may have used any of our builds. Put on one zero, their energies agreed within 0.13 meV per atom in nine of ten, but about one magnetic run in fifty ended in another state."}, "notes": ["A learned potential took the relaxation's first steps, and DFT finished it. No distortion of lower symmetry was looked for, except any that an order of spins or orbitals brings, so the crystal may be unstable against one.", "The hull is built from a list of measured and predicted phases of these elements, in the same method. Most of those were relaxed by a learned potential and then loosely by DFT, which in a few left the potential's cell as it was.", "The energies of the metals with a U, and of O₂, F₂ and Cl₂, each have a shift that is fitted to measured formation enthalpies.", "The formation energy is relative to hcp Cd, Fe's fitted energy and Cl₂'s fitted energy.", "Our list of phases has no other structure of this formula, so none was compared.", "Its gap is called direct or indirect in the zone of the magnetic cell, which is twice as large as the crystal's primitive cell and folds its bands.", "In our tests on five chlorides and bromides, the gap in r²SCAN with a U was up to 1.5 eV too narrow.", "r²SCAN+U+rVV10 can choose the wrong magnetic order, or give one to a crystal that really has none."], "caution": "Some of these results are doubtful; see the notes after them.", "values": {"formation_energy_eV_per_atom": -1.175, "energy_above_hull_meV_per_atom": 110, "band_gap_eV": 2.78, "gap_is_direct": false, "least_direct_gap_eV": 2.89, "density_g_per_cm3": 3.2, "volume_Å3_per_atom": 26.82, "magnetic_order": "antiferromagnetic", "kind_of_order_is_decided_in_this_method": true, "net_moment_μB_per_formula_unit": 0.0, "dimensions_of_bonding": 3, "is_polar": false, "nearest_neighbours_Å": {"Fe–Cl": 2.32, "Cd–Cl": 2.48}, "neighbours": {"Cd": "4 Cl at 2.48 Å [CdCl₄ tetrahedron]", "Fe": "4 Cl at 2.32 Å [FeCl₄ tetrahedron]", "Cl": "1 Fe at 2.32 Å and 1 Cd at 2.48 Å (Fe–Cl–Cd 109°)"}, "shortest_distances_of_other_pairs_Å": {"Cd–Fe": 3.9}, "lowest_mixture_of_other_formulas": [{"formula": "CdCl2", "space_group": "R-3m", "share_of_atoms": 0.5, "formation_energy_eV_per_atom": -1.354, "structure_is_from": "the Materials Project"}, {"formula": "FeCl2", "space_group": "C2/m", "share_of_atoms": 0.5, "formation_energy_eV_per_atom": -1.217, "structure_is_from": "the Materials Project"}], "energy_above_that_mixture_meV_per_atom": 110}, "structure": {"cell": {"a": 5.308, "c": 11.422}, "sites": [["Cd", "2a", 0, 0, 0], ["Fe", "2c", 0, 0.5, 0.25], ["Cl", "8g", 0.2318, 0.2364, 0.3713]], "relaxed_in": "r²SCAN+U+rVV10 (U = 2.5 eV on Fe)", "before_relaxation": {"source": "a calculated one from the Alexandria database", "space_group": "I-4", "cell": {"a": 5.865, "c": 10.938}, "sites": [["Cd", "2a", 0, 0, 0], ["Fe", "2c", 0, 0.5, 0.25], ["Cl", "8g", 0.2264, 0.2731, 0.3706]]}}, "notes_on_the_results": {"notes": ["The lowest orders that were compared lie within 1 meV per magnetic atom of each other, so in this method the crystal would order only below about 10 K, if at all, unless other pairs of spins couple more strongly.", "Through its 4 Cl, Cd shares corners with 4 Fe. Through its 4 Cl, Fe shares corners with 4 Cd.", "Occupations of the d shells' natural orbitals, out of 1 for each spin, with U = 2.5 eV on Fe: Fe, majority 1.00 × 4, 0.99 and minority 0.99, 0.10 × 2, 0.06, 0.05.", "The electrons with a U may settle in several states, and this is the lowest that a search found in this cell."]}, "run_times": {"relaxation_and_ground_state": ["The learned potential PET-OMat, first guess at the structure, which DFT may not use (6 atoms): 13 s on 4 vCPUs (AMD EPYC).", "r²SCAN+U+rVV10 single point, 14 runs (spin-polarised): from 13 s (6 atoms, 75 k-points) to 36 s (6 atoms, 256 k-points) on 4 vCPUs (Intel Xeon), summing to 5.0 min.", "r²SCAN+U+rVV10 single point, 3 runs (12 atoms, spin-polarised): from 11 s (32 k-points, light settings) to 43 s (128 k-points) on 16 vCPUs (Intel Xeon), summing to 68 s.", "r²SCAN+U+rVV10 search for the lowest filling of the orbitals, 2 runs (spin-polarised, light settings): 25 s (6 atoms, 16 k-points) and 38 s (12 atoms, 12 k-points) on 4 vCPUs (Intel Xeon).", "r²SCAN+U+rVV10 relaxation, 2 runs (6 atoms, spin-polarised): 22 s (75 k-points, 2 steps) and 44 s (4×4×4 k-mesh, 8 steps) on 4 vCPUs (Intel Xeon).", "r²SCAN+U+rVV10 single point (6 atoms, 36 k-points, light settings): 12 s on 4 vCPUs (Intel Xeon).", "r²SCAN+U+rVV10 single point with band energies, 2 runs (12 atoms, 128 k-points, spin-polarised): 42 s (bands at 38 k-points) and 63 s (bands at 114 k-points) on 16 vCPUs (Intel Xeon).", "Together these used 76 vCPU-minutes."]}}